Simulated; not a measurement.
{"formula": "ZrSe2", "space_group": "P-3m1", "property": "point defect", "of": {"defect": "Br on Se's site"}, "method": {"name": "HSE06 supercell at one k-point, with the atoms held where r²SCAN+rVV10 left them after a search in PBEsol, and corrected for its size", "program": "VASP 6.6.1, with our DFT code for the band gap and the permittivities, and pydefect 0.10.1 for the correction", "known_error": "Twenty donors' levels were 0.13 eV from measured ones on average, but the eight deeper than 0.1 eV were 0.3 off and the worst 1.2."}, "notes": ["Charges from +1 to −1 were calculated, in a supercell of 54 atoms whose images lie 11.4 Å apart. There, at one mean-value k-point, away from Γ, VASP relaxed seven defect structures with PBEsol, and then, with r²SCAN+rVV10, the best at each charge that the defect held. A relaxation stops, often at its first step in the second functional, once it is predicted to gain under 4 meV more in the first or 8 meV in the second, and that gain is counted. One that runs out of steps may have up to 50 meV left. The size correction (after Kumagai and Oba) uses a static permittivity of 7 to 58 by axis.", "A DX centre isn't ruled out, since the search has missed that deep state of charge −1 in other such donors. Only the nearest neighbours are listed, so longer bonds may be left out.", "A shallow level's depth isn't the hybrid's own, since the model takes its mass and permittivity from the study in r²SCAN."], "caution": "The crystal's structure or ground state is in some doubt; see the notes after the results.", "values": {"host_band_gap_eV": 0.96, "stable_charges": [1, 0], "further_charges_may_be_stable": true, "transition_levels": [{"charges": "+1/0", "above_valence_band_eV": 0.96, "below_conduction_band_eV": 0.0, "kind": "shallow donor"}]}, "structure": {"cell": {"a": 3.788, "c": 6.183}, "sites": [["Zr", "1a", 0, 0, 0], ["Se", "2d", "1/3", "2/3", 0.2537]], "relaxed_in": "r²SCAN+rVV10", "starting_structure": "a calculated one from the Materials Project"}, "ground_state": {"method": "r²SCAN+rVV10", "program": "our DFT code", "energy_above_hull_meV_per_atom": 0, "magnetic_order": "none"}, "notes_on_the_results": {"notes": ["VASP then ran HSE06 on two of the defect's structures and on the perfect cell, with the atoms held. Those are the states that were stable in r²SCAN or might become so, and the hybrid hasn't tested any other charge. The valence-band top is the perfect cell's highest level, moved by r²SCAN's step from its k-point to the true top, and the gap of 1.0 eV is HSE06's by our DFT code.", "As the Fermi level rises through the gap, the defect's charge goes from +1 to 0. (+1/0) is shallow: no deeper state of its electron was found, and a hydrogen-like model with a calculated band mass of 0.52 free-electron masses binds it by under 0.01 eV. No negative state was found to be stable in the gap.", "Counting from the valence-band top, the study from r²SCAN+rVV10's energies, in the same gap, has (+1/0) shallow, under 0.01 eV from the conduction-band bottom by a hydrogen-like model.", "At a charge of +1, it has 3 Zr at 2.85 Å, where Se had 3 Zr at 2.69 Å.", "The remaining notes are on the crystal's structure and ground state.", "At its size, the gap in r²SCAN+rVV10 is typically 20 to 40% too narrow, by our tests, and can be under half the real one."]}, "run_times": {"this_property": ["Our DFT code, r²SCAN single point, 2 runs (3 atoms): 5 s (144 k-points) and 7 s (576 k-points) on 4 vCPUs (Intel Xeon).", "Our DFT code, r²SCAN single point with band energies, 4 runs (3 atoms): from 4 s (320 k-points, bands at 12 k-points) to 9 s (320 k-points, bands at 33 k-points) on 4 vCPUs, summing to 25 s.", "Our DFT code, HSE06 single point with band energies (3 atoms, 240 k-points, bands at 3 k-points): 26 s on 16 vCPUs (AMD EPYC).", "Our DFT code, r²SCAN DFPT Γ-point phonons, permittivity and Born charges with their ground state (3 atoms, 320 k-points, 1,352-point k-mesh for the density and further k-points of its own for the field's response): 45 s on 4 vCPUs (AMD EPYC).", "pydefect, finite-size charge corrections, 8 runs: 2 to 3 s each on 4 vCPUs, summing to 19 s.", "Its runs, timed or not, include those on the perfect crystal, and the semilocal search for the defect's structures."]}}